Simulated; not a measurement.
{"formula": "Cs2LiH3", "space_group": "Cmcm", "property": "relaxed structure and formation energy", "method": {"name": "r²SCAN", "program": "dft", "known_error": "On compounds other than oxides and halides in our tests, it missed measured formation enthalpies by 0.06 eV per atom and volumes by 1.6% on average. Its competing phases and elements may have used any of our builds. Put on one zero, their energies agreed within 0.13 meV per atom in nine of ten, but about one magnetic run in fifty ended in another state."}, "notes": ["A learned potential took the relaxation's first steps, and DFT finished it. No distortion of lower symmetry was looked for, except any that an order of spins or orbitals brings, so the crystal may be unstable against one.", "The hull is built from a list of measured and predicted phases of these elements, in the same method. Most of those were relaxed by a learned potential and then loosely by DFT, which in a few left the potential's cell as it was.", "The formation energy leaves out zero-point energy, which matters with so much hydrogen.", "A label such as H1 counts that element's sites, in the structure's order.", "The formation energy is relative to bcc Cs, bcc Li and H₂ molecules.", "Our list of phases has no other structure of this formula, so none was compared.", "The gap in r²SCAN is typically 20 to 30% too narrow, by our tests."], "values": {"formation_energy_eV_per_atom": -0.311, "energy_above_hull_meV_per_atom": 23, "cohesive_energy_eV_per_atom": 1.97, "band_gap_eV": 3.44, "gap_is_direct": false, "least_direct_gap_eV": 3.49, "density_g_per_cm3": 3.15, "volume_Å3_per_atom": 24.25, "magnetic_order": "none", "dimensions_of_bonding": 3, "is_polar": false, "nearest_neighbours_Å": {"Li–H": 1.94, "Cs–H": 3.05}, "neighbours": {"Cs": "7 H (6 at 3.05 to 3.18 and 1 at 3.57 Å) and 1 Li at 3.44 Å", "Li": "4 H at 1.94 Å [LiH₄ tetrahedron, angles 104 to 131°]", "H1": "2 Li at 1.94 Å (180° apart) and 4 Cs at 3.05 Å", "H2": "1 Li at 1.94 Å and 5 Cs (4 at 3.10 to 3.18 and 1 at 3.57 Å)"}, "shortest_distances_of_other_pairs_Å": {"Li–Li": 3.87}, "lowest_mixture_of_other_formulas": [{"formula": "CsLiH2", "space_group": "C2/c", "share_of_atoms": 0.667, "formation_energy_eV_per_atom": -0.37, "structure_is_by_analogy": true}, {"formula": "CsH", "space_group": "Fm-3m", "share_of_atoms": 0.333, "formation_energy_eV_per_atom": -0.26, "structure_is_from": "the Materials Project"}], "energy_above_that_mixture_meV_per_atom": 23}, "structure": {"cell": {"a": 13.979, "b": 6.652, "c": 6.26}, "sites": [["Cs", "8g", 0.147, 0.243, 0.25], ["Li", "4c", 0, 0.8288, 0.25], ["H", "4a", 0, 0, 0], ["H", "8g", 0.126, 0.7075, 0.25]], "relaxed_in": "r²SCAN", "before_relaxation": {"source": "a calculated one from the Alexandria database", "space_group": "Cmcm", "cell": {"a": 13.968, "b": 6.65, "c": 6.262}, "sites": [["Cs", "8g", 0.1463, 0.2451, 0.25], ["Li", "4c", 0, 0.8288, 0.25], ["H", "4a", 0, 0, 0], ["H", "8g", 0.1264, 0.708, 0.25]]}}, "notes_on_the_results": {"notes": ["Through its 4 H, Li shares corners with 2 Li (Li–H–Li 180°). That count leaves out Cs.", "The relaxed crystal is itself among the listed phases, one from Alexandria.", "No moments survive from a start with parallel spins.", "The band gap is indirect, from a point near k = (0, 0, 0.33) to a point near k = (0.47, 0.5, 0.45). The least direct gap lies at a point near k = (0.47, 0.5, 0.45). Here k is in the reciprocal axes of the conventional cell."]}, "run_times": {"relaxation_and_ground_state": ["The learned potential PET-MAD, first guess at the structure, which DFT may not use (12 atoms): 11 s on 4 vCPUs (AMD EPYC).", "r²SCAN single point, 2 runs (12 atoms): 8 s (128 k-points) and 13 s (36 k-points, spin-polarised) on 4 vCPUs (Intel Xeon).", "r²SCAN relaxation (12 atoms, 36 k-points, 6 steps): 19 s on 4 vCPUs (Intel Xeon).", "r²SCAN single point with band energies (12 atoms, 36 k-points, bands at 64 k-points): 3 s on 16 vCPUs (AMD EPYC).", "r²SCAN single point with band energies, 2 runs (12 atoms, 36 k-points): 8 s (bands at 29 k-points) and 13 s (bands at 39 k-points) on 4 vCPUs (Intel Xeon).", "Together these used 5.6 vCPU-minutes."]}}